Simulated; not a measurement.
{"layers_of": "PhEt", "formula": "C8H10", "series": "Only the coverage changes.", "abbreviations": {"PhEt": "ethylbenzene, C8H10"}, "face": "Ru(10-11)", "about": "Part of a network of reactions for the thermal atomic layer deposition of Ru on itself. The slab was cut from the crystal at rev-vdW-DF2's lattice (a = 2.711, c = 4.276 Å), and is 6.5 Å thick, with its lowest 50% of atoms held. In rev-vdW-DF2 its surface energy is 10% above that of the lowest face that was tried, (0001). In rev-vdW-DF2's tests of this slab with Cl, CO and an adatom, a finer k-mesh than the energies' moved an energy of adsorption by up to 0.02 eV (1.0%), a wider cell (where the site was the same) by 0.008 eV (0.4%), and more held layers by 0.09 eV (4.8%), where the percentages are of those energies' mean size.", "method": "Plane-wave PAW DFT in our DFT code. rev-vdW-DF2 made the structures and vibrations, from starts that learned potentials proposed, and r²SCAN+rVV10, optB88-vdW and RPBE are single points on those structures. optB88-vdW is close kin to rev-vdW-DF2, so their agreement shows little. RPBE has no dispersion, so it binds large fragments too weakly, to the slab and to each other. A star marks what is adsorbed. Energies are electronic, with no zero-point energy unless they say so. PET-MAD ran with D3 dispersion. The slab is Ru56, with its lowest 28 atoms held, in a cell of 0.93 nm² by 25 Å, with a dipole correction. Its k-mesh is 2×2 shifted for structures and 3×3 for energies, which are extrapolated from a Gaussian smearing of 0.2 eV. Each energy had a search for lower electronic states. rev-vdW-DF2's also tested for a magnet, and the other methods have spin only where it found one. Each layer is the lowest that was found with every copy whole and touching the slab, and with no atom of the slab over about 1.8 Å from its site. It has to repeat with the cell, so an order that doesn't fit is missed. Copies may not come within bonding distance, of about 1.25 single bonds, except by metal, Si or B atoms, or as bare P. Nothing here tests a layer against breaking up, or against a compound of the film. The cell holds only a few copies, and some counts can't pack evenly in it. So where the binding jumps, and by how much, depends on the cell as well as on the ligand. ", "known_errors": ["Against 9 binding energies of H, O and small molecules on Ru, Rh and Ir, derived from measurements, the mean absolute error was 0.33 eV (29% of the mean size) in rev-vdW-DF2, 0.49 (43%) in r²SCAN+rVV10, 0.33 (29%) in optB88-vdW and 0.29 (25%) in RPBE. In rev-vdW-DF2, all of them were too strong. RPBE's error is mostly that of NH₃ and two alkanes, which it binds too weakly or not at all. In rev-vdW-DF2, 7 differences between them of over 0.2 eV (0.61 on average) were 25% off, and 100% had the right sign. So rev-vdW-DF2 missed our pass mark (0.2 eV and 25%, with differences under 50% off and 85% right in sign). Trends between faces are barely tested. No measured case had a halogen, a precursor or a large ligand, or was on Mo or a compound.", "Against the 7 densest layers seen in vacuum on Ru and Rh, the mean absolute error was 0.10 of a layer (17% of the mean size) in rev-vdW-DF2, 0.14 (23%) in r²SCAN+rVV10, 0.10 (17%) in optB88-vdW and 0.08 (14%) in RPBE. Ours end where one more molecule binds by under 30 kT, partly at assumed temperatures, and Cl's and Br's were 56% and 31% too dense in rev-vdW-DF2, though slow sticking may limit the measured ones. Against 2 measured falls of binding with coverage on Ru, the mean absolute error was 0.18 eV (41% of the mean size) in rev-vdW-DF2, 0.15 (34%) in r²SCAN+rVV10, 0.18 (40%) in optB88-vdW and 0.07 (16%) in RPBE. So rev-vdW-DF2 met our pass mark (20% in the layers, and 0.2 eV and 50% in the falls). No measured case was of a large ligand, or on Mo or a compound.", "For 42 random fragments and faces, a search twice as long from another seed differed by 0.010 eV a copy on average over 216 counts (4% of their mean change with coverage), and 0.24 at worst, where no atom of the slab had moved by over 0.8 Å. Where one had, it was 0.037 eV a copy on average over 69 counts (11% of their mean change with coverage), and 0.23 at worst.", "In 54 random cases with no spin in the narrower cells, VASP's r²SCAN+rVV10 gave the changes in a copy's mean energy with coverage within 0.011 eV of this program's on average (2.4% of their mean size), and 0.05 eV at worst."], "search": "At each count the learned potential PET-MAD began 64 to 96 relaxations, of ordered and random arrangements and of changes to the lowest. Another learned potential also ranked the lowest, with short anneals. DFT relaxed up to 5 of each count, and a lower one may exist.", "reaction": "PhEt(g) → PhEt*", "how_to_read": "A further copy's energy is the mean for those added since the row before. Structures have z from the clean slab's highest atom, and leave out H. Distances between copies leave out H.", "clean_face_in_rev-vdW-DF2": {"sides_Å": [[9.76, 0.0], [-4.88, 9.49]], "repeats_of_its_smallest_cell": 7, "work_function_eV": 5.2, "highest_atoms_Å": "Ru 1.23 8.14 -2.28; Ru 1.23 5.43 -2.28; Ru 6.10 6.79 -2.28; Ru 1.23 2.72 -2.28; Ru 6.10 4.07 -2.28; Ru 1.23 0.01 -2.28; Ru 6.10 1.36 -2.28; Ru 3.48 6.78 -1.94; Ru 3.48 4.07 -1.94; Ru -1.40 5.43 -1.94; Ru 3.48 1.36 -1.94; Ru -1.40 2.72 -1.94; Ru -1.40 8.14 -1.94; Ru 8.35 0.00 -1.94; Ru 0.13 6.78 -0.28; Ru 0.13 4.07 -0.28; Ru 5.01 5.43 -0.28; Ru 0.13 1.36 -0.29; Ru 5.01 2.72 -0.28; Ru 5.01 8.14 -0.29; Ru 5.01 0.01 -0.28; Ru 2.35 8.14 0.00; Ru 2.35 5.43 0.00; Ru -2.53 6.78 0.00; Ru 2.35 2.72 0.00; Ru 7.22 4.07 0.00; Ru 2.35 0.01 0.00; Ru 7.22 1.36 0.00"}, "layers": [{"copies": 1, "per_nm²": 1.1, "each_further_copy_eV": {"rev-vdW-DF2": -2.81, "r²SCAN+rVV10": -3.25, "optB88-vdW": -2.55, "RPBE": -0.7, "range": "2.55 eV, 110% of their mean size (0.70 eV without RPBE)", "signs": "agree"}, "in_rev-vdW-DF2": {"copies_by_their_bonds": {"C to 1 Ru (×4); C to 2 Ru (×2)": 1}, "bonds_to_the_slab_Å": {"C–Ru": "2.15 to 2.45"}, "mean_bader_charge_e": -0.53, "work_function_eV": 4.05, "largest_move_of_a_slab_atom_Å": 0.14, "structure_Å": "C 2.30 3.78 4.41; C 2.69 3.95 2.93; C 1.64 4.71 2.15; C 0.38 3.99 1.89; C -0.87 4.70 1.66; C -0.87 6.17 1.67; C 0.38 6.87 1.90; C 1.62 6.13 2.14"}}, {"copies": 2, "per_nm²": 2.2, "each_further_copy_eV": {"rev-vdW-DF2": -1.92, "r²SCAN+rVV10": -2.23, "optB88-vdW": -1.85, "RPBE": 0.58, "range": "2.81 eV, 171% of their mean size (0.38 eV without RPBE)", "signs": "differ, but only by RPBE's"}, "mean_of_all_copies_eV": {"rev-vdW-DF2": -2.36, "r²SCAN+rVV10": -2.74, "optB88-vdW": -2.2, "RPBE": -0.06}, "in_rev-vdW-DF2": {"copies_by_their_bonds": {"C to 1 Ru (×6)": 2}, "bonds_to_the_slab_Å": {"C–Ru": "2.15 to 2.43"}, "to_the_nearest_other_copy_Å": "3.11", "mean_bader_charge_e": -0.54, "work_function_eV": 3.56, "largest_move_of_a_slab_atom_Å": 0.12, "structure_Å": "C 1.57 2.37 4.13; C 1.63 2.05 2.63; C 0.35 2.43 1.90; C -0.74 1.49 1.96; C -2.13 1.90 2.10; C -2.41 3.33 2.17; C -1.36 4.27 2.02; C 0.03 3.85 1.84; C 1.44 6.91 4.50; C 1.22 7.13 3.00; C 2.48 6.87 2.20; C 2.99 5.52 2.11; C 4.42 5.30 1.94; C 5.34 6.39 1.86; C 4.84 7.77 1.87; C 3.39 7.97 2.06"}}, {"copies": 3, "per_nm²": 3.2, "each_further_copy_eV": {"rev-vdW-DF2": -0.01, "r²SCAN+rVV10": -0.34, "optB88-vdW": 0.15, "RPBE": 2.73, "range": "3.07 eV, 380% of their mean size (0.49 eV without RPBE)", "signs": "differ"}, "mean_of_all_copies_eV": {"rev-vdW-DF2": -1.58, "r²SCAN+rVV10": -1.94, "optB88-vdW": -1.42, "RPBE": 0.87}, "in_rev-vdW-DF2": {"copies_by_their_bonds": {"C to 1 Ru (×5); C to 2 Ru": 2, "C to 1 Ru (×4); C to 2 Ru": 1}, "bonds_to_the_slab_Å": {"C–Ru": "2.10 to 2.54"}, "to_the_nearest_other_copy_Å": "3.01 to 3.20", "mean_bader_charge_e": -0.56, "work_function_eV": 3.22, "largest_move_of_a_slab_atom_Å": 0.26, "structure_Å": "C -3.36 5.27 4.69; C -2.90 4.39 3.51; C -3.06 5.12 2.17; C -4.46 5.42 1.87; C -4.96 6.77 1.78; C -4.10 7.92 1.85; C -2.68 7.65 1.99; C -2.19 6.31 2.08; C 1.58 1.96 4.80; C 2.12 1.34 3.50; C 1.93 2.33 2.38; C 2.83 3.42 2.27; C 2.36 4.80 2.19; C 0.98 5.03 1.96; C 0.08 3.91 1.74; C 0.62 2.56 1.83; C 7.67 0.03 5.19; C 8.44 -0.25 3.88; C 7.51 -0.07 2.72; C 7.19 1.26 2.31; C 5.85 1.53 1.82; C 4.89 0.44 1.76; C 5.37 -0.90 1.81; C 6.72 -1.16 2.29"}}], "denser_layers": "With 4 copies PET-MAD's relaxations left no such layer: two copies came within bonding distance (25 starts); a copy rose out of contact with the slab (7 starts). DFT didn't try that count. So the last row is where the search ended, and a real layer may saturate before or after it.", "whether_the_methods_agree_on_further_copies": {"margin_eV": 0.05, "on_each_member's_sign": {"agree": 1, "disagree": 2}, "on_each_pair's_order": {"agree": 3, "disagree": 0}}, "run_times": ["a search for a fragment's layers with the learned potential PET-MAD (146 atoms): 1,815 s on 16 vCPUs (AMD EPYC).", "anneals by molecular dynamics, and relaxations with a learned potential, and not DFT, 3 runs (74 to 110 atoms): 124 to 192 s each on one shared H100.", "relaxations with a learned potential, and not DFT, 3 runs (74 to 110 atoms): 1 to 3 s each on one shared H100.", "rev-vdW-DF2 relaxation of a slab in our DFT code, 15 runs (56 to 110 atoms): 27 to 515 s each on 16 vCPUs (AMD EPYC, Intel Xeon).", "rev-vdW-DF2 single point on a slab in our DFT code, with a search for lower electronic states, 5 runs (56 to 110 atoms): 19 to 643 s each on 16 vCPUs (AMD EPYC, Intel Xeon).", "r²SCAN+rVV10 single point on a slab in our DFT code, with a search for lower electronic states, 4 runs (56 to 110 atoms): 107 to 299 s each on 16 vCPUs (AMD EPYC, Intel Xeon).", "optB88-vdW single point on a slab in our DFT code, with a search for lower electronic states, 4 runs (56 to 110 atoms): 57 to 96 s each on 16 vCPUs (AMD EPYC, Intel Xeon).", "RPBE single point on a slab in our DFT code, with a search for lower electronic states, 4 runs (56 to 110 atoms): 29 to 91 s each on 16 vCPUs (AMD EPYC, Intel Xeon)."]}